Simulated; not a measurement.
{"step": "MoH(NH2)Cp2* → MoHCp2* + NH2*", "abbreviations": {"Cp": "cyclopentadienyl, C5H5"}, "face": "β-Mo₂N(001)", "about": "Part of a network of reactions for the thermal atomic layer deposition of Mo2N on itself. The slab was cut from the crystal at rev-vdW-DF2's lattice (a = 4.244, c = 7.987 Å), and is 10.3 Å thick, with its lowest 67% of atoms held and Mo and N outermost. In rev-vdW-DF2 it had the lowest surface energy of 12 endings with the film's own formula, of 8 low-index faces that aren't polar, each in its smallest cell. In rev-vdW-DF2's tests of this slab with Cl, CO and an adatom, a finer k-mesh than the energies' moved an energy of adsorption by up to 0.03 eV (1.3%), a wider cell (where the site was the same) by 0.01 eV (0.4%), and more held layers by 0.01 eV (0.6%), where the percentages are of those energies' mean size. In rev-vdW-DF2 3.5% of the bulk crystal's phonon modes are imaginary, down to 125i cm⁻¹, so it may distort, though this slab didn't. By that functional's static energies this ending would take up more N wherever the film is stable, so a lone fragment here binds to a face that would probably be partly covered. Vibrations are taken on a rigid slab, so by the reduced mass the stretch of a bond to one of its N, other than H's, can be a quarter or more too low. The film is taken to be this form of the crystal, though it may grow in another, or be amorphous.", "method": "Plane-wave PAW DFT in our DFT code. rev-vdW-DF2 made the structures and vibrations, from starts that learned potentials proposed, and r²SCAN+rVV10, optB88-vdW and RPBE are single points on those structures. optB88-vdW is close kin to rev-vdW-DF2, so their agreement shows little, and RPBE has no dispersion, so it binds large fragments too weakly. A star marks what is adsorbed. Each fragment is alone in its cell on a clean face, where a film that grows is crowded and rough. Energies are electronic, with no zero-point energy unless they say so. The slab is Mo108N54, with its lowest 108 atoms held, in a cell of 1.62 nm² by 27.5 Å, with a dipole correction. Its k-mesh is 2×2 shifted for structures and 2×2 shifted for energies, which are extrapolated from a Gaussian smearing of 0.2 eV. Each energy had a search for lower electronic states. rev-vdW-DF2's also tested for a magnet, and the other methods have spin only where it found one. Wavenumbers are with the slab held still, so by the reduced mass the stretch of a bond to one of its atoms is too low, by up to about half where that atom is much the lighter. Reactants and products are each at their lowest found, and apart, from runs that aren't among those timed here. Atoms count as bonded within 1.22 times the sum of their covalent radii plus 0.1 Å, and hollows of different stacking aren't told apart.", "search": "The learned potential PET-MAD began 18 scans and 40 guesses with the bonds half made, and refined the lowest, which it also tried at 24 other places. Another learned potential climbed from 32 copies of the lowest tops. DFT tried 3 of the lowest paths, and a lower one may exist. Moves between sites and conformers are taken to be faster than the step. One calculator jumped between all these structures, which is the likely cause of any warning on its trajectory's energy.", "known_errors": ["Against 15 barriers of small molecules on Ru, Rh, Ir and NiAl, derived from measurements (three are those of functionals that match molecular beams, one of them RPBE), the mean absolute error was 0.41 eV (46% of the mean size) in rev-vdW-DF2, 0.50 (55%) in r²SCAN+rVV10, 0.35 (39%) in optB88-vdW and 0.16 (18%) in RPBE. On average rev-vdW-DF2 put the 7 from the gas 0.56 eV (77%) too low, the 5 splittings on the surface 0.29 eV (31%) too low and the 3 recombinations 0.28 eV (22%) too high. In rev-vdW-DF2, 29 differences between them of over 0.2 eV (0.87 on average) were 58% off, and 86% had the right sign. So rev-vdW-DF2 missed our pass mark (0.2 eV and 25%, with differences under 50% off and 85% right in sign). RPBE met it. Trends between faces are barely tested. No measured case had a halogen, a precursor or a large ligand, or was on Mo or a silicide.", "In all 26 whole reactions that were checked against tabulated enthalpies (of metal halides, carbonyls and RuO₄), all four methods put the way from the gaseous precursor to the film too far uphill, by a mean 1.6 to 1.9 eV a molecule (47% to 57% of the mean size). Their spread doesn't show this error, and how it's shared among the steps is unknown.", "A random 162 steps were searched again on PET-MAD alone, about three times as hard and from another seed. In rev-vdW-DF2 its top was over 0.1 eV lower (about 14% of a typical barrier) in 24, and that much higher in 11. Only 10 of the lower ones were converged saddles that lead to the products, and those were at most 0.5 eV lower.", "As a test of the program alone, VASP made r²SCAN+rVV10 single points on the same structures for 1099 steps of smaller fragments without spin. Its barriers differed from our DFT code's by a mean 0.004 eV (0.6% of their mean size), and by at most 0.03."], "outcome": "The top is a saddle that was converged on DFT's forces, with a negative curvature along its mode. DFT relaxations from its two sides gave the structures before and after it. Those could stop at 0.05 eV/Å, so either may be a shelf and no true minimum.", "top_above_the_reactants_eV": {"rev-vdW-DF2": 0.62, "r²SCAN+rVV10": 0.6, "optB88-vdW": 0.56, "RPBE": 0.67, "range": "0.11 eV, 18% of their mean size (0.06 eV without RPBE)"}, "reaction_energy_eV": {"rev-vdW-DF2": -0.05, "r²SCAN+rVV10": -0.07, "optB88-vdW": -0.05, "RPBE": 0.0, "range": "0.07 eV, of values near zero (0.02 eV without RPBE)", "signs": "too near zero to tell"}, "rates": {"about": "By transition-state theory, at kT/h over the highest in free energy of the top and the two sides, with no tunnelling, diffusion or count of equivalent paths. Where two fragments meet, a constant is per site, and is to be multiplied by both coverages. The adsorbate's atoms vibrate harmonically on a rigid slab, with imaginary modes and those under 50 cm⁻¹ raised to that, which understates the entropy of what is loosely bound.", "°C": [200, 300, 400], "forward": {"rev-vdW-DF2_zero_point_change_to_the_top_eV": -0.07, "rev-vdW-DF2_prefactor_over_the_top_at_300_°C_per_s": "8.7e+12", "log10_rate_constant_per_s": {"rev-vdW-DF2": [6.9, 8.0, 8.8], "r²SCAN+rVV10": [7.2, 8.3, 9.0], "optB88-vdW": [7.6, 8.6, 9.3], "RPBE": [6.4, 7.6, 8.5], "range": [1.2, 1.0, 0.8], "range_without_RPBE": [0.7, 0.6, 0.5]}}, "backward": {"rev-vdW-DF2_zero_point_change_to_the_top_eV": -0.01, "rev-vdW-DF2_prefactor_over_the_top_at_300_°C_per_s": "7.5e+12", "log10_rate_constant_per_s": {"rev-vdW-DF2": [5.8, 7.1, 8.0], "r²SCAN+rVV10": [5.9, 7.1, 8.0], "optB88-vdW": [6.5, 7.7, 8.5], "RPBE": [5.9, 7.1, 8.0], "range": [0.7, 0.6, 0.5], "range_without_RPBE": [0.7, 0.6, 0.5]}}}, "in_rev-vdW-DF2": {"apart": {"MoH(NH2)Cp2*": "Mo to 4 Mo; C to 1 Mo (×2); C to 2 Mo (×2); H to 1 Mo (×2); N to 1 Mo", "MoHCp2*": "Mo to 4 Mo; C to 1 Mo (×5); C to 2 Mo; H to 1 Mo", "NH2*": "N to 2 Mo"}, "along_the_path": {"before": {"eV_against_the_top_on_the_structures_mesh": -0.58, "parting_Mo1–N23_Å": 2.19, "bonded": "Mo to 4 Mo; C to 1 Mo (×4); C to 2 Mo; H to 1 Mo; N to 1 Mo"}, "top": {"eV_against_the_top_on_the_structures_mesh": 0.0, "parting_Mo1–N23_Å": 2.78, "bonded": "Mo to 4 Mo; C to 1 Mo (×6); H to 1 Mo; N to 2 Mo"}, "after": {"eV_against_the_top_on_the_structures_mesh": -0.55, "parting_Mo1–N23_Å": 3.67, "bonded": "Mo to 4 Mo; C to 1 Mo (×5); C to 2 Mo; H to 1 Mo; N to 2 Mo"}}, "at_the_top": {"bonds_to_the_slab_Å": {"Mo1–Mo(s)": [2.81, 2.83, 3.0, 3.1], "C4–Mo(s)": [2.69], "C12–Mo(s)": [2.34], "C14–Mo(s)": [2.56], "C16–Mo(s)": [2.61], "C18–Mo(s)": [2.23], "C20–Mo(s)": [2.27], "H22–Mo(s)": [1.92], "N23–Mo(s)": [2.13, 2.64]}, "own_bonds_Å": {"Mo1–C2": 2.29, "Mo1–C4": 2.33, "C2–C4": 1.44, "Mo1–C6": 2.34, "C4–C6": 1.43, "Mo1–C8": 2.32, "C6–C8": 1.42, "Mo1–C10": 2.29, "C2–C10": 1.43, "C8–C10": 1.43, "C12–C14": 1.46, "C14–C16": 1.38, "Mo1–C18": 2.49, "C16–C18": 1.49, "Mo1–H19": 2.02, "C18–H19": 1.16, "C12–C20": 1.49, "C18–C20": 1.51, "Mo1–H22": 1.79}, "bader_charge_e": -1.27, "bader_charges_e": {"Mo1": 0.91, "C2": -0.13, "C4": -0.21, "C6": -0.09, "C8": -0.12, "C10": -0.14, "C12": -0.21, "C14": -0.12, "C16": -0.1, "C18": -0.31, "C20": -0.26, "N23": -1.16}, "work_function_eV": {"clean": 4.16, "with_it": 3.49}, "d_band_centre_of_the_bonded_atoms_when_clean_eV": -0.31, "largest_move_of_a_slab_atom_Å": 0.36, "wavenumbers_cm-1": "289i 65 75 110 114 134 142 150 181 201 233 248 254 307 320 324 361 444 477 495 540 554 563 592 605 673 712 732 755 767 777 781 792 796 814 834 868 871 886 896 897 939 962 990 998 1030 1046 1056 1090 1093 1118 1181 1194 1228 1242 1318 1333 1345 1386 1396 1432 1439 1485 2360 2686 2884 2989 3093 3110 3130 3139 3148 3153 3364 3457", "structure_Å": "Mo1 0.00 0.00 1.82; C2 -1.67 1.09 2.94; H3 -2.01 2.09 2.65; C4 -2.24 -0.13 2.45; H5 -3.21 -0.22 1.92; C6 -1.55 -1.20 3.10; H7 -1.74 -2.26 2.93; C8 -0.57 -0.66 3.98; H9 0.11 -1.23 4.60; C10 -0.64 0.77 3.88; H11 -0.05 1.48 4.46; C12 4.91 -0.13 1.80; H13 5.72 0.35 2.36; C14 4.49 -1.48 2.16; H15 5.17 -2.27 2.48; C16 3.11 -1.58 2.15; H17 2.54 -2.46 2.46; C18 2.47 -0.27 1.86; H19 1.80 0.09 2.73; C20 3.65 0.63 1.58; H21 3.60 1.69 1.97; H22 0.13 -1.77 1.63; N23 0.50 2.72 1.62; H24 -0.02 3.26 2.32; H25 1.44 2.52 1.98; Mo(s) -2.31 -0.14 -0.25; Mo(s) 1.85 -0.15 -0.28; Mo(s) -0.28 -2.18 -0.21; Mo(s) -0.32 1.96 -0.19; Mo(s) 6.00 -0.18 -0.27; Mo(s) 3.98 -2.31 -0.21; Mo(s) 4.04 1.94 -0.24; Mo(s) 1.71 4.03 -0.33"}}, "notes": ["Whatever has over nine atoms other than H is in a wider cell than the rest. Each energy is taken against its own cell's clean slab."], "doubts": ["Some of these results are doubtful; see the notes after them."], "notes_on_the_results": {"doubts": ["MoH(NH2)Cp2* has a ring that lies on the slab, and holds its Mo by only one carbon, so it's well on the way to splitting.", "MoHCp2* has a ring that lies on the slab, and holds its Mo by only one carbon, so it's well on the way to splitting."]}, "run_times": ["a search for a fragment's poses with the learned potential PET-MAD (187 atoms): 1,698 s on 16 vCPUs (AMD EPYC).", "a search for a step's saddles with the learned potential PET-MAD (187 atoms): 1,363 s on 16 vCPUs (Intel Xeon).", "rev-vdW-DF2 search for a saddle and its ends in our DFT code, with the learned potential PET-MAD choosing the steps, 2 runs (187 atoms): 1,963 to 4,006 s each on 16 vCPUs (AMD EPYC, Intel Xeon).", "rev-vdW-DF2 relaxation of a slab in our DFT code (162 atoms): 446 s on 16 vCPUs (Intel Xeon).", "rev-vdW-DF2 single point on a slab in our DFT code, with a search for lower electronic states, 3 runs (162 to 187 atoms): 73 to 1,217 s each on 16 vCPUs (AMD EPYC, Intel Xeon).", "r²SCAN+rVV10 single point on a slab in our DFT code, with a search for lower electronic states, 2 runs (162 to 187 atoms): 229 to 403 s each on 16 vCPUs (AMD EPYC).", "optB88-vdW single point on a slab in our DFT code, with a search for lower electronic states, 2 runs (162 to 187 atoms): 88 to 141 s each on 16 vCPUs (Intel Xeon).", "RPBE single point on a slab in our DFT code, with a search for lower electronic states, 2 runs (162 to 187 atoms): 68 to 104 s each on 16 vCPUs (AMD EPYC).", "searches for saddles and their ends with a learned potential, and not DFT (187 atoms): 35 s on one shared H100.", "rev-vdW-DF2 force constants of an adsorbate by finite differences in our DFT code, 5 runs (187 atoms): 1,772 to 8,823 s each on 16 vCPUs (AMD EPYC, Intel Xeon)."]}